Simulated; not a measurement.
{"formula": "Ni2AlSi", "space_group": "P6_3/mmc", "property": "optical response and colour of a metal", "method": {"name": "r²SCAN", "program": "dft", "known_error": "In our tests on 21 metals, its reflectance near 633 nm missed the measured one by 4 percentage points in the median, but by 19 to 28 in copper, TiN and AuAl₂, and in an earlier test by 38 in VN."}, "notes": ["The spectrum is that of independent particles, without local fields or spin–orbit coupling. The free electrons' damping isn't calculated, but taken as 0.1 eV. The transitions between bands are smeared by 0.1 eV, and their lifetimes, which would smooth peaks and dips, are left out.", "A reflectance is a flat surface's at normal incidence, and the colour is that of its mirror reflection in daylight. They and ε are means over polarisations. The film is free-standing and has that mean ε, and the sunlight is AM1.5G. The sphere is far smaller than the wavelength, and a value for a range is a mean over photon energy.", "The lowest plasmon is taken as the first energy at which ε₁ rises through zero with an ε₂ under 2, or under 5 if that zero is sharp. The strongest peak of energy loss can lie far higher. Over 8 eV ε₁ often grazes zero, so the plasmon can be many eV wide, and another zero could have counted. Its energy hasn't been tested against measurement."], "structure": {"cell": {"a": 3.826, "c": 7.564}, "sites": [["Ni", "4f", "1/3", "2/3", 0.5831], ["Al", "2c", "1/3", "2/3", 0.25], ["Si", "2a", 0, 0, 0]], "relaxed_in": "r²SCAN", "starting_structure": "a calculated one from the Alexandria database"}, "values": {"unscreened_plasma_energy_of_free_electrons_eV": 5.86, "least_unscreened_plasma_energy_over_polarisations_eV": 4.7, "polarisation_of_plasmon_and_onset": "across c", "lowest_plasmon_eV": 19.48, "interband_onset_eV": null, "reflectance_percent": {"450 nm": 45, "550 nm": 50, "633 nm": 49, "650 nm": 49}, "permittivity_at_633_nm": {"ε1": 3.2, "ε2": 17}, "interband_ε2": {"0.5 eV": 18, "0.75 eV": 5.4, "1 eV": 6.3, "1.25 eV": 12, "1.5 eV": 15, "2 eV": 17, "3 eV": 11, "5 eV": 9.6}, "colour_CIELAB": {"L*": 76, "a*": -3, "b*": 5, "C*": 5}, "sunlight_absorbed_by_an_opaque_piece_percent": 44, "daylight_through_a_10_nm_film_percent": 26, "width_of_hyperbolic_range_eV": 0.0, "absorption_of_a_small_sphere_in_water_um2_per_um3": {"400 to 700 nm": 17, "700 to 1350 nm": 7.8}, "mean_interband_ε2_from_800_to_2500_nm": 10}, "ground_state": {"method": "r²SCAN", "program": "dft", "energy_above_hull_meV_per_atom": 0, "magnetic_order": "none"}, "notes_on_the_results": {"notes": ["The free electrons' plasma energy is 5.86 eV (6.4 across c and 4.7 along c). The plasmon is given for light polarised across c, where the crystal conducts best. That polarisation's ε₁ first rises through zero at 1.81 eV, but with an ε₂ of 15 that is too damped to count as a plasmon. The lowest zero that is sharp, or has little loss, is the plasmon at 19.48 eV. By axis, the lowest plasmons are: none under 8 eV (a zero at 1.81 eV is too damped) across c and 1.00 eV along c.", "Up to 8 eV, the mean ε₂ of the transitions between bands has a local peak of 18 at 2.1 eV. For light polarised across c, the ε₂ of the transitions between bands is already over 1 at 0.3 eV, the lowest energy that is looked at, so no onset is given. A clear window, in which it stays under 1 just above the plasmon, is looked for only where the plasmon lies under 5 eV.", "At 633 nm, depending on the polarisation, it reflects 48% across c and 51% along c, a contrast of 3 points.", "Between 0.5 and 5 eV, a small sphere of it in water absorbs with its most prominent peak at 0.96 eV, where its cross-section for each volume is 11 μm² per μm³ and ε is −3.6 + 3.7i for the polarisation that absorbs most. By 5 eV that cross-section has risen further, to 47. The sphere's plasmon needs ε₁ near −3.5 and a small ε₂.", "From 4.30 eV to 5.16 eV, ε₁ is negative for one polarisation and positive for another, and that is the widest of several such stretches. But to count as hyperbolic it has to be larger in size than ε₂ in both, and no such range is 0.05 eV wide. Within that stretch it comes nearest at 4.92 eV, where ε is −0.82 + 9.3i across c and 2.8 + 9.8i along c."]}, "run_times": {"this_property": ["r²SCAN single point with independent-particle optics (8 atoms, 726 k-points, 96 bands, k·p interpolation between the k-points): 55 s on 4 vCPUs (AMD EPYC)."]}}